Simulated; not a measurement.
{"formula": "LaNiCuGa2", "space_group": "P4/nmm", "property": "plasma frequency and Fermi velocity", "method": {"name": "r²SCAN", "program": "The DFT code and BoltzTraP2 26.3.1", "known_error": "In our tests on 28 metals, its plasma frequencies missed the measured ones by 13% in the median and were mostly too high, most of all in the magnets Fe and FeSn, at 1.7 and 2.6 times the measured."}, "notes": ["BoltzTraP2 interpolated the bands from 720 irreducible k-points. The sums over the Fermi surface are at 300 K, without spin–orbit coupling. The plasma frequency is Drude's, unscreened. All electrons are taken to have one mean free path λ, which isn't calculated. Correlations that make electrons heavier are left out."], "structure": {"origin_choice": 2, "cell": {"a": 4.282, "c": 9.727}, "sites": [["La", "2c", 0.25, 0.25, 0.2506], ["Ni", "2c", 0.25, 0.25, 0.6244], ["Cu", "2a", 0.75, 0.25, 0], ["Ga", "2b", 0.75, 0.25, 0.5], ["Ga", "2c", 0.25, 0.25, 0.8703]], "relaxed_in": "r²SCAN", "starting_structure": "a calculated one from the Open Quantum Materials Database"}, "values": {"plasma_frequency_eV": 4.54, "rms_fermi_velocity_1e5_m_per_s": 4.41, "resistivity_times_mean_free_path_1e-16_ohm_m2": 11.3, "lowest_plasma_frequency_eV": 3.42, "highest_plasma_frequency_eV": 5.01, "resistivity_times_mean_free_path_along_best_axis_1e-16_ohm_m2": 9.07, "resistivity_times_mean_free_path_along_worst_axis_1e-16_ohm_m2": 22.6}, "ground_state": {"method": "r²SCAN", "program": "dft", "energy_above_hull_meV_per_atom": 17, "magnetic_order": "none"}, "notes_on_the_results": {"notes": ["The plasma frequency is 5.01 eV in the ab plane and 3.42 along c, with a root mean square of 4.54. On their own k-mesh, these sums have 0.72 states per eV and atom at the Fermi level.", "The resistivity times λ is 9.07 × 10⁻¹⁶ Ω m² in the ab plane and 22.6 along c, with a harmonic mean of 11.3."]}, "run_times": {"this_property": ["r²SCAN single point with band energies (10 atoms, 256 k-points, bands at 50 k-points): 15 s on 4 vCPUs (AMD EPYC).", "r²SCAN single point with band energies, 6 runs (10 atoms, 256 k-points): from 10 s (bands at 126 k-points) to 23 s (bands at 320 k-points) on 16 vCPUs (AMD EPYC), summing to 1.8 min.", "BoltzTraP2, band interpolation and Boltzmann transport, 4 runs (10 atoms, 8 bands): from 4 s (50 irreducible k-points) to 7 s (720 irreducible k-points) on 4 vCPUs (Intel Xeon), summing to 20 s.", "Together these used 31 vCPU-minutes."]}}